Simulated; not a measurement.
{"step": "CH3CH2I* → CH3CHI* + H*", "covered_by": "CO*, 10 in the cell, or 9.8 a nm²", "face": "Ru(0001)", "about": "Part of a network of reactions for the thermal atomic layer deposition of Ru on itself. The slab was cut from the crystal at rev-vdW-DF2's lattice (a = 2.711, c = 4.276 Å), and is 6.4 Å thick, with its lowest 50% of atoms held. In rev-vdW-DF2's tests of this slab with Cl, CO and an adatom, a finer k-mesh than the energies' moved an energy of adsorption by up to 0.01 eV (0.5%), a wider cell (where the site was the same) by 0.01 eV (0.6%), and more held layers by 0.07 eV (3.3%), where the percentages are of those energies' mean size.", "method": "Plane-wave PAW DFT in our DFT code. rev-vdW-DF2 made the structures and vibrations, from starts that learned potentials proposed, and r²SCAN+rVV10, optB88-vdW and RPBE are single points on those structures. optB88-vdW is close kin to rev-vdW-DF2, so their agreement shows little. RPBE has no dispersion, so it binds large fragments too weakly, to the slab and to each other. A star marks what is adsorbed. Energies are electronic, with no zero-point energy unless they say so. PET-MAD ran with D3 dispersion. The slab is Ru64, with its lowest 32 atoms held, in a cell of 1.02 nm² by 25 Å, with a dipole correction. Its k-mesh is 2×2 shifted for structures and 3×3 shifted for energies, which are extrapolated from a Gaussian smearing of 0.2 eV. Each energy had a search for lower electronic states. rev-vdW-DF2's also tested for a magnet, and the other methods have spin only where it found one. In a bond or a structure the slab's atoms are marked (s) and the layer's (l), and z is from the slab's highest atom under the layer alone. Atoms count as bonded within 1.22 times the sum of their covalent radii plus 0.1 Å, and hollows of different stacking aren't told apart. Wavenumbers are with the slab held still, so by the reduced mass the stretch of a bond to one of its atoms is too low, by up to about half where that atom is much the lighter. The layer is held still too, so the stretch of a heavy atom's bond to one of its light atoms can be several times too low. The layer's copies are spectators, and whatever the equation names is added to them. Every structure has that same count, which stay whole on the slab but are arranged anew, and its energy is taken against the layer alone, as its own search arranged it, which needn't be the lowest way. What is added can squeeze the spectators into the rest of a small cell, which can cost more than on a wide face at this coverage. Only a metal atom that is added, bare or in a complex, may bond to spectators, and not if one of its ligands is their like. Any other bond to one counts as another species, and so as another step. Whether such a layer would form, or last at a process's temperature, isn't tested here. Each reactant and product is at its lowest found, in a cell of its own with the whole layer.", "the_layer_alone_in_rev-vdW-DF2": {"copies_by_their_bonds": {"C to 3 Ru": 7, "C to 1 Ru": 3}}, "search": "The learned potential PET-MAD began 18 scans and 40 guesses with the bonds half made, tried tops in 80 further arrangements of the spectators, and refined the lowest. DFT tried 3 of its lowest paths, and a lower one may exist. Moves between sites, of the spectators too, are taken to be faster than the step.", "known_errors": ["Against 15 barriers of small molecules on Ru, Rh, Ir and NiAl, derived from measurements (three are those of functionals that match molecular beams, one of them RPBE), the mean absolute error was 0.41 eV (46% of the mean size) in rev-vdW-DF2, 0.50 (55%) in r²SCAN+rVV10, 0.35 (39%) in optB88-vdW and 0.16 (18%) in RPBE. On average rev-vdW-DF2 put the 7 from the gas 0.56 eV (77%) too low, the 5 splittings on the surface 0.29 eV (31%) too low and the 3 recombinations 0.28 eV (22%) too high. In rev-vdW-DF2, 29 differences between them of over 0.2 eV (0.87 on average) were 58% off, and 86% had the right sign. So rev-vdW-DF2 missed our pass mark (0.2 eV and 25%, with differences under 50% off and 85% right in sign). RPBE met it. Trends between faces are barely tested. No measured case had a halogen, a precursor or a large ligand, or was on Mo or a silicide.", "That check is of clean faces. Among spectators only two values were checked, water's binding among O on Ru and CO's barrier to burning among O on Rh (with 0.44 of a layer, against the measured 0.5), and the mean absolute error was 0.18 eV (20% of the mean size) in rev-vdW-DF2, 0.33 (37%) in r²SCAN+rVV10, 0.18 (21%) in optB88-vdW and 0.27 (30%) in RPBE. These are too few for a pass.", "A lower arrangement may exist. A fragment that is no step's reactant has seldom had such a start.", "Of 161 random states and tops on covered faces, a search twice as long from another seed found one lower by over 0.1 eV for 29 (18%), by 1.12 eV at most, and only a higher one for 25. It found one for 1 of the 2 that had none.", "In 14 random cases with no spin in the narrower cells, VASP's r²SCAN+rVV10 gave the saddles' heights over their two ends within 0.008 eV of this program's on average (1.0% of their mean size), and 0.04 eV at worst."], "outcome": "The top is a saddle that was converged on DFT's forces, with a negative curvature along its mode. DFT relaxations from its two sides gave the structures before and after it. Those could stop at 0.05 eV/Å, so either may be a shelf and no true minimum.", "top_above_the_reactants_eV": {"covered": {"rev-vdW-DF2": 1.17, "r²SCAN+rVV10": 1.2, "optB88-vdW": 1.32, "RPBE": 1.74, "range": "0.57 eV, 42% of their mean size (0.15 eV without RPBE)"}}, "top_above_the_free_molecule_eV": {"covered": {"rev-vdW-DF2": -0.2, "r²SCAN+rVV10": -0.39, "optB88-vdW": -0.05, "RPBE": 2.01, "range": "2.40 eV, 362% of their mean size (0.34 eV without RPBE)", "signs": "differ, but only by RPBE's"}}, "top_above_the_products_eV": {"covered": {"rev-vdW-DF2": 0.41, "r²SCAN+rVV10": 0.42, "optB88-vdW": 0.47, "RPBE": 0.31, "range": "0.16 eV, 40% of their mean size (0.06 eV without RPBE)"}}, "reaction_energy_eV": {"covered": {"rev-vdW-DF2": 0.76, "r²SCAN+rVV10": 0.78, "optB88-vdW": 0.86, "RPBE": 1.43, "range": "0.67 eV, 70% of their mean size (0.10 eV without RPBE)", "signs": "agree"}}, "rates": {"about": "By transition-state theory, at kT/h over the highest in free energy of the top and the two sides, with no tunnelling, diffusion or count of equivalent paths. Where two fragments meet, a constant is per site, and is to be multiplied by both coverages. The adsorbate's atoms vibrate harmonically on a rigid slab, with imaginary modes and those under 50 cm⁻¹ raised to that, which understates the entropy of what is loosely bound. They leave out the layer's own vibrations and the entropy of its arrangements.", "°C": [200, 300, 400], "forward": {"rev-vdW-DF2_zero_point_change_to_the_top_eV": -0.16, "rev-vdW-DF2_prefactor_over_the_top_at_300_°C_per_s": "6.7e+11", "log10_rate_constant_per_s": {"rev-vdW-DF2": [1.0, 2.9, 4.3], "r²SCAN+rVV10": [0.6, 2.6, 4.0], "optB88-vdW": [-0.6, 1.6, 3.1], "RPBE": [-5.0, -2.1, 0.0], "range": [6.0, 5.0, 4.3], "range_without_RPBE": [1.6, 1.3, 1.2]}}, "backward": {"rev-vdW-DF2_zero_point_change_to_the_top_eV": 0.0, "rev-vdW-DF2_prefactor_over_the_top_at_300_°C_per_s": "1.3e+13", "log10_rate_constant_per_s": {"rev-vdW-DF2": [8.7, 9.5, 10.1], "r²SCAN+rVV10": [8.6, 9.4, 10.0], "optB88-vdW": [8.1, 9.0, 9.7], "RPBE": [9.8, 10.5, 10.9], "range": [1.7, 1.5, 1.2], "range_without_RPBE": [0.6, 0.5, 0.4]}}, "from_the_gas": {"about": "Of an ideal gas that is trapped at every collision, and then either leaves or takes this step, on 15 sites a nm². It assumes a free way to where the path begins, which may be a ready hole in the layer, so the real chance may be orders of magnitude lower.", "collisions_per_site_and_s_at_10_Pa": [6500.0, 5900.0, 5400.0], "log10_chance_per_collision_if_the_way_in_is_free": {"rev-vdW-DF2": [-2.1, -2.5, -2.7], "r²SCAN+rVV10": [-0.3, -0.8, -1.3], "optB88-vdW": [-3.6, -3.8, -3.8], "RPBE": [-25.6, -21.9, -19.3], "range": [25.3, 21.1, 18.0], "range_without_RPBE": [3.3, 3.0, 2.5]}}}, "in_rev-vdW-DF2": {"apart": {"CH3CH2I*": "I to 3 Ru", "CH3CHI*": "C to 2 Ru; H to 1 Ru; I to 1 Ru", "H*": "H to 3 Ru"}, "along_the_path": {"before": {"eV_against_the_top_on_the_structures_mesh": -1.16, "parting_C5–H7_Å": 1.1, "bonded": "I to 3 Ru"}, "top": {"eV_against_the_top_on_the_structures_mesh": 0.0, "parting_C5–H7_Å": 1.63, "bonded": "C to 1 Ru; H to 2 Ru; I to 3 Ru"}, "after": {"eV_against_the_top_on_the_structures_mesh": -0.44, "parting_C5–H7_Å": 2.17, "bonded": "C to 1 Ru; H to 3 Ru; I to 3 Ru"}}, "at_the_top": {"bonds_to_the_slab_Å": {"C5–Ru(s)": [2.3], "H7–Ru(s)": [1.71, 1.98], "I8–Ru(s)": [2.7, 2.71, 3.14]}, "own_bonds_Å": {"C1–H2": 1.1, "C1–H3": 1.09, "C1–H4": 1.1, "C1–C5": 1.5, "C5–H6": 1.09, "C5–I8": 2.27}, "bader_charge_e": 0.29, "bader_charges_e": {"C1": 0.02, "H2": 0.03, "H3": 0.07, "H4": 0.09, "C5": -0.3, "H6": 0.11, "H7": -0.01, "I8": 0.27}, "work_function_eV": {"the_layer_alone": 6.91, "with_it": 6.1}, "wavenumbers_cm-1": "828i 84 97 123 182 224 282 295 370 386 538 903 930 975 1020 1211 1349 1405 1432 1625 2933 2989 3079 3112", "to_the_nearest_spectators_Å": ["H4–O(l) 2.18", "H7–C(l) 2.41", "H6–C(l) 2.46"], "structure_Å": "C1 0.00 0.00 3.53; H2 -0.57 -0.40 4.39; H3 1.06 -0.24 3.66; H4 -0.11 1.10 3.55; C5 -0.63 -0.50 2.26; H6 -1.71 -0.38 2.33; H7 0.60 -0.11 1.26; I8 -0.50 -2.77 2.24; Ru(s) -0.53 -0.21 -0.01; Ru(s) 2.17 -0.15 0.06; Ru(s) -1.87 -2.52 -0.09; Ru(s) -0.53 -4.87 -0.09; Ru(s) 0.80 -2.54 -0.11; O(l) -0.52 3.00 2.59; C(l) 2.34 1.53 1.53; C(l) -3.16 1.43 1.50"}}, "notes": ["The clean face's top is no saddle.", "Past the top further bonds part, to give CH3CH* + H* + I*, so the path doesn't end at the equation's products.", "In RPBE the reactant lies above the free molecule at this structure, so barriers and rates from that state mean little there."], "doubts": ["The barrier to getting through the layer from the gas has no estimate here, and may be what limits this step.", "Some of these results are doubtful; see the notes after them."], "notes_on_the_results": {"doubts": ["In rev-vdW-DF2 1 of 5 starts of CH3CHI* didn't stay as they were. The lowest of those became CH3CH* + I*, 0.85 eV below the given state, which may be short-lived."]}, "run_times": ["a search for a fragment's layers with the learned potential PET-MAD (104 atoms): 2,716 s on 16 vCPUs (AMD EPYC).", "anneals by molecular dynamics, and relaxations with a learned potential, and not DFT (84 atoms): 67 s on one shared H100.", "relaxations with a learned potential, and not DFT (84 atoms): 2 s on one shared H100.", "rev-vdW-DF2 relaxation of a slab in our DFT code, 4 runs (84 atoms): 60 to 220 s each on 16 vCPUs (AMD EPYC, Intel Xeon).", "rev-vdW-DF2 single point on a slab in our DFT code, with a search for lower electronic states, 4 runs (84 to 92 atoms): 28 to 1,224 s each on 16 vCPUs (AMD EPYC, Intel Xeon).", "a search for a fragment's poses with the learned potential PET-MAD (72 atoms): 176 s on 16 vCPUs (AMD EPYC).", "a search for a step's saddles with the learned potential PET-MAD, 2 runs (72 to 92 atoms): 1,885 to 2,262 s each on 16 vCPUs (AMD EPYC, Intel Xeon).", "a search for a fragment's poses among spectators with the learned potential PET-MAD (92 atoms): 357 s on 16 vCPUs (Intel Xeon).", "rev-vdW-DF2 search for a saddle and its ends in our DFT code, with the learned potential PET-MAD choosing the steps (92 atoms): 1,737 s on 16 vCPUs (AMD EPYC).", "r²SCAN+rVV10 single point on a slab in our DFT code, with a search for lower electronic states, 2 runs (84 to 92 atoms): 264 to 658 s each on 16 vCPUs (Intel Xeon).", "optB88-vdW single point on a slab in our DFT code, with a search for lower electronic states, 2 runs (84 to 92 atoms): 59 to 328 s each on 16 vCPUs (AMD EPYC, Intel Xeon).", "RPBE single point on a slab in our DFT code, with a search for lower electronic states, 2 runs (84 to 92 atoms): 48 to 79 s each on 16 vCPUs (AMD EPYC, Intel Xeon).", "rev-vdW-DF2 force constants of an adsorbate by finite differences in our DFT code, 2 runs (92 atoms): 310 to 414 s each on 16 vCPUs (AMD EPYC)."]}